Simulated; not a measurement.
{"formula": "Ga7AlSb8", "space_group": "F-43m", "property": "shifts of the vibrations at Γ with pressure", "method": {"name": "harmonic modes at Γ, from force constants by displacements in r²SCAN+rVV10, in cells with 2% less and more volume, with the shape and atoms relaxed", "program": "The DFT code, with our own scripts for the modes and their slopes", "known_error": "In our tests on 14 insulators without moments, half of 62 measured slopes, all under 10 cm⁻¹ per GPa, were met within 0.4, and nine in ten within 1.1."}, "notes": ["A Grüneisen parameter is −d ln ν/d ln V, and a slope is that times the frequency over the bulk modulus, both at zero pressure and 0 K.", "Under 50 cm⁻¹ neither a Grüneisen parameter nor a slope counts as a value, since a small error in the forces can change them much.", "In our tests, two codes' Grüneisen parameters differed by up to 0.15 for lines above 170 cm⁻¹, and mostly by up to 0.4 for those from 90 to 150, and none under 90 was compared. For a line near 90 cm⁻¹ that pressure softens fast, they were −5.9 and −4.4.", "Polar modes are taken at their transverse frequencies.", "The values leave out spin–orbit coupling.", "The remaining notes are on the crystal's structure and ground state.", "Without spin–orbit coupling, a narrow gap in r²SCAN+rVV10 of a compound of Sb, Te, Hg or Tl can be too wide as well as too narrow.", "With spin–orbit coupling a gap in r²SCAN+rVV10 is usually too narrow, so it needn't be nearer the real one than the gap without."], "structure": {"cell": {"a": 12.222}, "sites": [["Ga", "4a", 0, 0, 0], ["Ga", "24g", 0.0002, 0.25, 0.25], ["Al", "4b", 0.5, 0.5, 0.5], ["Sb", "16e", 0.3746, 0.3746, 0.3746], ["Sb", "16e", 0.875, 0.875, 0.875]], "relaxed_in": "r²SCAN+rVV10", "starting_structure": "an ordered model of a disordered alloy, made by putting other elements into a structure from the Materials Project or the Crystallography Open Database and relaxing it with the learned potential PET-OMat"}, "values": {"highest_mode_slope_cm-1_per_GPa": 7.3, "highest_mode_gruneisen_parameter": 1.27, "least_gruneisen_parameter_of_modes_from_50_cm-1": -1.8, "modes": [{"frequency_cm-1": 44, "symmetry": "T1", "allowed_in": "neither Raman nor infrared", "gruneisen_parameter": null, "slope_cm-1_per_GPa": null, "kinetic_energy_and_motion": "Sb 62%, Ga 38%"}, {"frequency_cm-1": 45, "symmetry": "E", "allowed_in": "Raman", "gruneisen_parameter": null, "slope_cm-1_per_GPa": null, "kinetic_energy_and_motion": "Sb 62%, Ga 38%"}, {"frequency_cm-1": 47, "symmetry": "T2", "allowed_in": "Raman and infrared", "gruneisen_parameter": null, "slope_cm-1_per_GPa": null, "kinetic_energy_and_motion": "Sb 66%, Ga 30%"}, {"frequency_cm-1": 56, "symmetry": "T1", "allowed_in": "neither Raman nor infrared", "gruneisen_parameter": -1.8, "slope_cm-1_per_GPa": -1.8, "kinetic_energy_and_motion": "Sb 58%, Ga 42%"}, {"frequency_cm-1": 60, "symmetry": "T2", "allowed_in": "Raman and infrared", "gruneisen_parameter": -1.7, "slope_cm-1_per_GPa": -1.8, "kinetic_energy_and_motion": "Sb 66%, Ga 28%"}, {"frequency_cm-1": 156, "symmetry": "T2", "allowed_in": "Raman and infrared", "gruneisen_parameter": 0.9, "slope_cm-1_per_GPa": 2.5, "kinetic_energy_and_motion": "Sb 94%"}, {"frequency_cm-1": 157, "symmetry": "A1", "allowed_in": "Raman", "gruneisen_parameter": 0.8, "slope_cm-1_per_GPa": 2.4, "kinetic_energy_and_motion": "Sb 92%"}, {"frequency_cm-1": 161, "symmetry": "E", "allowed_in": "Raman", "gruneisen_parameter": 1.2, "slope_cm-1_per_GPa": 3.6, "kinetic_energy_and_motion": "Sb 100%"}, {"frequency_cm-1": 163, "symmetry": "A1", "allowed_in": "Raman", "gruneisen_parameter": 1.1, "slope_cm-1_per_GPa": 3.4, "kinetic_energy_and_motion": "Sb 99%"}, {"frequency_cm-1": 202, "symmetry": "A1", "allowed_in": "Raman", "gruneisen_parameter": 1.41, "slope_cm-1_per_GPa": 5.1, "kinetic_energy_and_motion": "Ga 91%; stretches Ga–Sb"}, {"frequency_cm-1": 204, "symmetry": "T2", "allowed_in": "Raman and infrared", "gruneisen_parameter": 1.39, "slope_cm-1_per_GPa": 5.0, "kinetic_energy_and_motion": "Ga 88%; stretches Ga–Sb"}, {"frequency_cm-1": 208, "symmetry": "T1", "allowed_in": "neither Raman nor infrared", "gruneisen_parameter": 1.71, "slope_cm-1_per_GPa": 6.3, "kinetic_energy_and_motion": "Ga 58%, Sb 42%; stretches Ga–Sb"}, {"frequency_cm-1": 209, "symmetry": "T2", "allowed_in": "Raman and infrared", "gruneisen_parameter": 1.4, "slope_cm-1_per_GPa": 5.2, "kinetic_energy_and_motion": "Ga 78%, Sb 22%; stretches Ga–Sb"}, {"frequency_cm-1": 214, "symmetry": "T2", "allowed_in": "Raman and infrared", "gruneisen_parameter": 1.38, "slope_cm-1_per_GPa": 5.2, "kinetic_energy_and_motion": "Ga 72%, Sb 28%; stretches Ga–Sb"}, {"frequency_cm-1": 217, "symmetry": "E", "allowed_in": "Raman", "gruneisen_parameter": 1.45, "slope_cm-1_per_GPa": 5.6, "kinetic_energy_and_motion": "Ga 62%, Sb 38%; stretches Ga–Sb"}, {"frequency_cm-1": 218, "symmetry": "T1", "allowed_in": "neither Raman nor infrared", "gruneisen_parameter": 1.45, "slope_cm-1_per_GPa": 5.6, "kinetic_energy_and_motion": "Ga 62%, Sb 38%; stretches Ga–Sb"}, {"frequency_cm-1": 224, "symmetry": "T2", "allowed_in": "Raman and infrared", "gruneisen_parameter": 1.25, "slope_cm-1_per_GPa": 5.0, "kinetic_energy_and_motion": "Ga 64%, Sb 36%; stretches Ga–Sb"}, {"frequency_cm-1": 322, "symmetry": "T2", "allowed_in": "Raman and infrared", "gruneisen_parameter": 1.27, "slope_cm-1_per_GPa": 7.3, "kinetic_energy_and_motion": "Al 87%; stretches Al–Sb"}], "bulk_modulus_GPa": 56}, "ground_state": {"method": "r²SCAN+rVV10", "program": "dft", "energy_above_hull_meV_per_atom": 1, "magnetic_order": "none"}, "notes_on_the_results": {"notes": ["A separate calculation of its harmonic spectrum, by frozen waves, found no imaginary mode at its own wavevectors."]}, "run_times": {"this_property": ["r²SCAN+rVV10 relaxation in a fixed cell, 3 runs (16 atoms, 5×5×5 k-mesh): from 13 s (3 steps) to 15 s (2 steps) on 16 vCPUs (AMD EPYC), summing to 42 s.", "r²SCAN+rVV10 finite-difference Γ-point phonons with their ground state, 4 runs (16 atoms): from 2.8 min (5×5×5 k-mesh) to 8.3 min (7×7×7 k-mesh) on 16 vCPUs (AMD EPYC), summing to 25 min.", "Together these used 7.0 vCPU-hours."]}}